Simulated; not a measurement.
{"formula": "Ti3GeN", "space_group": "Cmcm", "property": "plasma frequency and Fermi velocity", "method": {"name": "r²SCAN", "program": "The DFT code and BoltzTraP2 26.3.1", "known_error": "In our tests on 28 metals, its plasma frequencies missed the measured ones by 13% in the median and were mostly too high, most of all in the magnets Fe and FeSn, at 1.7 and 2.6 times the measured."}, "notes": ["BoltzTraP2 interpolated the bands from 283 irreducible k-points. The sums over the Fermi surface are at 300 K, without spin–orbit coupling. The plasma frequency is Drude's, unscreened. All electrons are taken to have one mean free path λ, which isn't calculated. Correlations that make electrons heavier are left out."], "structure": {"cell": {"a": 3.17, "b": 10.455, "c": 8.065}, "sites": [["Ti", "4c", 0, 0.049, 0.25], ["Ti", "8f", 0, 0.373, 0.0479], ["Ge", "4c", 0, 0.7459, 0.25], ["N", "4a", 0, 0, 0]], "relaxed_in": "r²SCAN", "starting_structure": "a calculated one, made by putting other elements into a structure from the Materials Project or the Crystallography Open Database and relaxing it with the learned potential PET-OMat"}, "values": {"plasma_frequency_eV": 3.25, "rms_fermi_velocity_1e5_m_per_s": 3.4, "resistivity_times_mean_free_path_1e-16_ohm_m2": 16.6, "lowest_plasma_frequency_eV": 2.21, "highest_plasma_frequency_eV": 4.48, "resistivity_times_mean_free_path_along_best_axis_1e-16_ohm_m2": 9.31, "resistivity_times_mean_free_path_along_worst_axis_1e-16_ohm_m2": 31.0}, "ground_state": {"method": "r²SCAN", "program": "dft", "energy_above_hull_meV_per_atom": 0, "magnetic_order": "none"}, "notes_on_the_results": {"notes": ["The plasma frequency is 4.48 eV along a, 2.62 along c and 2.21 along b, with a root mean square of 3.25.", "The resistivity times λ is 9.31 × 10⁻¹⁶ Ω m² along a, 24.1 along c and 31.0 along b, with a harmonic mean of 16.6."]}, "run_times": {"this_property": ["r²SCAN single point with band energies, 3 runs (10 atoms, 384 k-points): from 8 s (bands at 114 k-points) to 12 s (bands at 320 k-points) on 16 vCPUs (AMD EPYC), summing to 31 s.", "BoltzTraP2, band interpolation and Boltzmann transport, 2 runs (10 atoms, 8 bands): 3 s (283 irreducible k-points) and 4 s (114 irreducible k-points) on 4 vCPUs (AMD EPYC).", "Together these used 8.7 vCPU-minutes."]}}